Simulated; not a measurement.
{"step": "HCOOH* → HCO* + OH*", "covered_by": "CH2CHCH2*, 3 in the cell, or 2.9 a nm²", "face": "Ru(0001)", "about": "Part of a network of reactions for the thermal atomic layer deposition of Ru on itself. The slab was cut from the crystal at rev-vdW-DF2's lattice (a = 2.711, c = 4.276 Å), and is 6.4 Å thick, with its lowest 50% of atoms held. In rev-vdW-DF2's tests of this slab with Cl, CO and an adatom, a finer k-mesh than the energies' moved an energy of adsorption by up to 0.01 eV (0.5%), a wider cell (where the site was the same) by 0.01 eV (0.6%), and more held layers by 0.07 eV (3.3%), where the percentages are of those energies' mean size.", "method": "Plane-wave PAW DFT in our DFT code. rev-vdW-DF2 made the structures and vibrations, from starts that learned potentials proposed, and r²SCAN+rVV10, optB88-vdW and RPBE are single points on those structures. optB88-vdW is close kin to rev-vdW-DF2, so their agreement shows little. RPBE has no dispersion, so it binds large fragments too weakly, to the slab and to each other. A star marks what is adsorbed. Energies are electronic, with no zero-point energy unless they say so. PET-MAD ran with D3 dispersion. The slab is Ru64, with its lowest 32 atoms held, in a cell of 1.02 nm² by 22.5 Å, with a dipole correction. Its k-mesh is 2×2 shifted for structures and 3×3 shifted for energies, which are extrapolated from a Gaussian smearing of 0.2 eV. Each energy had a search for lower electronic states. rev-vdW-DF2's also tested for a magnet, and the other methods have spin only where it found one. In a bond or a structure the slab's atoms are marked (s) and the layer's (l), and z is from the slab's highest atom under the layer alone. Atoms count as bonded within 1.22 times the sum of their covalent radii plus 0.1 Å, and hollows of different stacking aren't told apart. Wavenumbers are with the slab held still, so by the reduced mass the stretch of a bond to one of its atoms is too low, by up to about half where that atom is much the lighter. The layer is held still too, so the stretch of a heavy atom's bond to one of its light atoms can be several times too low. The layer's copies are spectators, and whatever the equation names is added to them. Every structure has that same count, which stay whole on the slab but are arranged anew, and its energy is taken against the layer alone, as its own search arranged it, which needn't be the lowest way. What is added can squeeze the spectators into the rest of a small cell, which can cost more than on a wide face at this coverage. Only a metal atom that is added, bare or in a complex, may bond to spectators, and not if one of its ligands is their like. Any other bond to one counts as another species, and so as another step. Whether such a layer would form, or last at a process's temperature, isn't tested here. Each reactant and product is at its lowest found, in a cell of its own with the whole layer.", "the_layer_alone_in_rev-vdW-DF2": {"copies_by_their_bonds": {"C to 1 Ru (×3)": 2, "C to 1 Ru; C to 2 Ru (×2)": 1}}, "search": "The learned potential PET-MAD began 18 scans and 40 guesses with the bonds half made, tried tops in 64 further arrangements of the spectators, and refined the lowest. DFT tried 3 of its lowest paths, and a lower one may exist. Moves between sites, of the spectators too, are taken to be faster than the step.", "known_errors": ["Against 15 barriers of small molecules on Ru, Rh, Ir and NiAl, derived from measurements (three are those of functionals that match molecular beams, one of them RPBE), the mean absolute error was 0.41 eV (46% of the mean size) in rev-vdW-DF2, 0.50 (55%) in r²SCAN+rVV10, 0.35 (39%) in optB88-vdW and 0.16 (18%) in RPBE. On average rev-vdW-DF2 put the 7 from the gas 0.56 eV (77%) too low, the 5 splittings on the surface 0.29 eV (31%) too low and the 3 recombinations 0.28 eV (22%) too high. In rev-vdW-DF2, 29 differences between them of over 0.2 eV (0.87 on average) were 58% off, and 86% had the right sign. So rev-vdW-DF2 missed our pass mark (0.2 eV and 25%, with differences under 50% off and 85% right in sign). RPBE met it. Trends between faces are barely tested. No measured case had a halogen, a precursor or a large ligand, or was on Mo or a silicide.", "That check is of clean faces. Among spectators only two values were checked, water's binding among O on Ru and CO's barrier to burning among O on Rh (with 0.44 of a layer, against the measured 0.5), and the mean absolute error was 0.18 eV (20% of the mean size) in rev-vdW-DF2, 0.33 (37%) in r²SCAN+rVV10, 0.18 (21%) in optB88-vdW and 0.27 (30%) in RPBE. These are too few for a pass.", "A lower arrangement may exist. A fragment that is no step's reactant has seldom had such a start.", "Of 161 random states and tops on covered faces, a search twice as long from another seed found one lower by over 0.1 eV for 29 (18%), by 1.12 eV at most, and only a higher one for 25. It found one for 1 of the 2 that had none.", "In 14 random cases with no spin in the narrower cells, VASP's r²SCAN+rVV10 gave the saddles' heights over their two ends within 0.008 eV of this program's on average (1.0% of their mean size), and 0.04 eV at worst."], "outcome": "The top is a saddle that was converged on DFT's forces, with a negative curvature along its mode. DFT relaxations from its two sides gave the structures before and after it. Those could stop at 0.05 eV/Å, so either may be a shelf and no true minimum.", "top_above_the_reactants_eV": {"covered": {"rev-vdW-DF2": 0.18, "r²SCAN+rVV10": 0.14, "optB88-vdW": 0.12, "RPBE": 0.44, "range": "0.32 eV, 145% of their mean size (0.06 eV without RPBE)"}, "clean": {"rev-vdW-DF2": 0.26, "r²SCAN+rVV10": 0.23, "optB88-vdW": 0.25, "RPBE": 0.57}}, "top_above_the_free_molecule_eV": {"covered": {"rev-vdW-DF2": -0.61, "r²SCAN+rVV10": -0.83, "optB88-vdW": -0.78, "RPBE": 0.49, "range": "1.32 eV, 195% of their mean size (0.22 eV without RPBE)", "signs": "differ, but only by RPBE's"}, "clean": {"rev-vdW-DF2": -0.58, "r²SCAN+rVV10": -0.79, "optB88-vdW": -0.61, "RPBE": 0.38}}, "top_above_the_products_eV": {"covered": {"rev-vdW-DF2": 0.76, "r²SCAN+rVV10": 0.83, "optB88-vdW": 0.55, "RPBE": 0.4, "range": "0.43 eV, 68% of their mean size (0.28 eV without RPBE)"}}, "reaction_energy_eV": {"covered": {"rev-vdW-DF2": -0.58, "r²SCAN+rVV10": -0.7, "optB88-vdW": -0.43, "RPBE": 0.05, "range": "0.75 eV, 170% of their mean size (0.27 eV without RPBE)", "signs": "differ, but only by RPBE's"}}, "rise_of_the_top_from_the_clean_face_eV": {"rev-vdW-DF2": -0.03, "r²SCAN+rVV10": -0.04, "optB88-vdW": -0.17, "RPBE": 0.1, "range": "0.27 eV, of values near zero (0.14 eV without RPBE)", "signs": "differ, but only by RPBE's"}, "rates": {"about": "By transition-state theory, at kT/h over the highest in free energy of the top and the two sides, with no tunnelling, diffusion or count of equivalent paths. Where two fragments meet, a constant is per site, and is to be multiplied by both coverages. The adsorbate's atoms vibrate harmonically on a rigid slab, with imaginary modes and those under 50 cm⁻¹ raised to that, which understates the entropy of what is loosely bound. They leave out the layer's own vibrations and the entropy of its arrangements.", "°C": [200, 300, 400], "forward": {"rev-vdW-DF2_zero_point_change_to_the_top_eV": -0.04, "rev-vdW-DF2_prefactor_over_the_top_at_300_°C_per_s": "1.2e+12", "log10_rate_constant_per_s": {"rev-vdW-DF2": [10.5, 10.8, 11.0], "r²SCAN+rVV10": [10.9, 11.2, 11.4], "optB88-vdW": [11.1, 11.3, 11.5], "RPBE": [7.7, 8.5, 9.1], "range": [3.4, 2.8, 2.4], "range_without_RPBE": [0.6, 0.5, 0.5]}}, "backward": {"rev-vdW-DF2_zero_point_change_to_the_top_eV": 0.04, "rev-vdW-DF2_prefactor_over_the_top_at_300_°C_per_s": "3.4e+12", "log10_rate_constant_per_s": {"rev-vdW-DF2": [4.0, 5.5, 6.5], "r²SCAN+rVV10": [3.2, 4.8, 6.0], "optB88-vdW": [6.3, 7.3, 8.1], "RPBE": [7.9, 8.7, 9.2], "range": [4.7, 3.9, 3.2], "range_without_RPBE": [3.1, 2.5, 2.1]}}, "from_the_gas": {"about": "Of an ideal gas that is trapped at every collision, and then either leaves or takes this step, on 15 sites a nm². It assumes a free way to where the path begins, which may be a ready hole in the layer, so the real chance may be orders of magnitude lower.", "collisions_per_site_and_s_at_10_Pa": [12000.0, 11000.0, 10000.0], "log10_chance_per_collision_if_the_way_in_is_free": {"rev-vdW-DF2": [0.0, -0.1, -0.2], "r²SCAN+rVV10": [0.0, 0.0, 0.0], "optB88-vdW": [0.0, 0.0, 0.0], "RPBE": [-9.7, -8.8, -8.1], "range": [9.7, 8.8, 8.1], "range_without_RPBE": [0.0, 0.1, 0.2]}}}, "in_rev-vdW-DF2": {"apart": {"HCOOH*": "O to 1 Ru", "HCO*": "C to 2 Ru; O to 1 Ru", "OH*": "O to 2 Ru"}, "along_the_path": {"before": {"eV_against_the_top_on_the_structures_mesh": -0.13, "parting_C2–O4_Å": 1.53, "bonded": "O to 1 Ru (×2); C to 1 Ru"}, "top": {"eV_against_the_top_on_the_structures_mesh": 0.0, "parting_C2–O4_Å": 1.94, "bonded": "O to 1 Ru (×2); C to 1 Ru"}, "after": {"eV_against_the_top_on_the_structures_mesh": -0.57, "parting_C2–O4_Å": 3.16, "bonded": "O to 1 Ru; C to 1 Ru; O to 2 Ru"}}, "at_the_top": {"bonds_to_the_slab_Å": {"O1–Ru(s)": [2.13], "C2–Ru(s)": [2.08], "O4–Ru(s)": [2.1]}, "own_bonds_Å": {"O1–C2": 1.29, "C2–H3": 1.11, "O4–H5": 0.98}, "bader_charge_e": -0.84, "bader_charges_e": {"O1": -1.1, "C2": 0.67, "H3": 0.05, "O4": -0.98, "H5": 0.52}, "work_function_eV": {"the_layer_alone": 3.92, "with_it": 4.1}, "wavenumbers_cm-1": "263i 128 161 205 360 377 394 515 641 770 932 1191 1251 2864 3590", "to_the_nearest_spectators_Å": ["H3–H(l) 2.36", "O1–H(l) 2.39", "O4–H(l) 2.39"], "structure_Å": "O1 0.00 0.00 2.00; C2 -0.36 -1.24 1.89; H3 -0.74 -1.72 2.81; O4 1.35 -2.14 2.01; H5 1.81 -1.44 2.52; Ru(s) 0.38 0.45 -0.04; Ru(s) -0.93 -1.86 -0.01; Ru(s) 1.74 -1.93 -0.05; H(l) -2.53 -3.24 2.54; H(l) -0.52 2.26 2.56; H(l) 3.65 -2.56 2.52"}}, "doubts": ["The barrier to getting through the layer from the gas has no estimate here, and may be what limits this step.", "Some of these results are doubtful; see the notes after them."], "notes_on_the_results": {"doubts": ["In rev-vdW-DF2 2 of 5 starts of HCO* didn't stay as they were. The lowest of those became CO* + H*, 1.00 eV below the given state, which may be short-lived."]}, "run_times": ["a search for a fragment's layers with the learned potential PET-MAD (136 atoms): 3,846 s on 16 vCPUs (AMD EPYC).", "anneals by molecular dynamics, and relaxations with a learned potential, and not DFT (88 atoms): 125 s on one shared H100.", "relaxations with a learned potential, and not DFT (88 atoms): 2 s on one shared H100.", "rev-vdW-DF2 relaxation of a slab in our DFT code, 4 runs (88 atoms): 64 to 194 s each on 16 vCPUs (AMD EPYC).", "rev-vdW-DF2 single point on a slab in our DFT code, with a search for lower electronic states, 4 runs (88 to 93 atoms): 33 to 490 s each on 16 vCPUs (AMD EPYC).", "a search for a fragment's poses with the learned potential PET-MAD (69 atoms): 489 s on 16 vCPUs (AMD EPYC).", "a search for a step's saddles with the learned potential PET-MAD, 2 runs (69 to 93 atoms): 925 to 1,973 s each on 16 vCPUs (AMD EPYC, Intel Xeon).", "a search for a fragment's poses among spectators with the learned potential PET-MAD (93 atoms): 339 s on 16 vCPUs (AMD EPYC).", "rev-vdW-DF2 search for a saddle and its ends in our DFT code, with the learned potential PET-MAD choosing the steps (93 atoms): 1,257 s on 16 vCPUs (Intel Xeon).", "r²SCAN+rVV10 single point on a slab in our DFT code, with a search for lower electronic states, 2 runs (88 to 93 atoms): 179 to 384 s each on 16 vCPUs (Intel Xeon).", "optB88-vdW single point on a slab in our DFT code, with a search for lower electronic states, 2 runs (88 to 93 atoms): 65 to 106 s each on 16 vCPUs (Intel Xeon).", "RPBE single point on a slab in our DFT code, with a search for lower electronic states, 2 runs (88 to 93 atoms): 59 to 78 s each on 16 vCPUs (Intel Xeon).", "rev-vdW-DF2 force constants of an adsorbate by finite differences in our DFT code (93 atoms): 515 s on 16 vCPUs (AMD EPYC)."]}